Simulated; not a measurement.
{"formula": "CuMn2Se2S2", "space_group": "F-43m", "property": "magnetic moments under pressure", "method": {"name": "r²SCAN, from cells of slightly less and more volume with the shape and atoms relaxed, at 0 K", "program": "dft", "known_error": "In our tests of r²SCAN on three strongly magnetic metals, the net moment's fall with pressure was within 12% of the measured one in two of them, but three times too small in YFe₂, and in 29 crystals whose d ln m/d ln V was 1 or more, another meta-GGA found no magnetic order in half, and typically differed by a factor of two in the rest."}, "notes": ["The remaining notes are on the crystal's structure and ground state.", "Without a U, r²SCAN can turn an insulating sulfide or selenide with moments into a metal, as r²SCAN did GaV₄S₈ in our tests, though most such metals had no gap in HSE06 either.", "r²SCAN can give a metal moments that are too large, or that the real one lacks, and can choose the wrong order."], "caution": "The crystal's structure or ground state is in some doubt; see the notes after the results.", "values": {"log_moment_slope_with_log_volume": 0.81, "hydrostatic_bulk_modulus_GPa": 78.1}, "structure": {"cell": {"a": 10.18}, "sites": [["Cu", "4a", 0, 0, 0], ["Cu", "4c", 0.25, 0.25, 0.25], ["Mn", "16e", 0.619, 0.619, 0.619], ["Se", "16e", 0.8677, 0.8677, 0.8677], ["S", "16e", 0.3814, 0.3814, 0.3814]], "relaxed_in": "r²SCAN", "starting_structure": "a guess, made by putting other elements into another crystal's structure, and relaxing or resizing it with learned potentials"}, "ground_state": {"method": "r²SCAN", "program": "dft", "energy_above_hull_meV_per_atom": 8, "magnetic_order": "ferromagnetic"}, "notes_on_the_results": {"notes": ["With 2% less and more volume (steps of 0.02 in ln V), and the shape and atoms relaxed, in the same magnetic order, the pressure changes by +1.64 and −1.49 GPa, which is a bulk modulus of 78.1 GPa.", "The integral of the spin density's size, which is 1.24 μB per atom, changes by −1.63% when squeezed and by +1.61% when stretched, so d ln m/d ln V is 0.81. The net moment doesn't change.", "The remaining notes are on the crystal's structure and ground state.", "The Mn ions lie on a symmetry axis and, by a rough count from the net moment, may have their d level partly filled, and no run started from a Jahn–Teller distortion that alternates from ion to ion. So r²SCAN could have missed a gap that needs such a distortion, or an order of the orbitals or charges."]}, "run_times": {"this_property": ["r²SCAN relaxation in a fixed cell, 3 runs (14 atoms, 7×7×7 k-mesh, spin-polarised): from 16 s (1 step) to 21 s (3 steps) on 16 vCPUs, summing to 56 s."]}}